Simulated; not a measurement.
{"formula": "MgCdSeS", "space_group": "P3m1", "property": "Seebeck coefficient against doping and temperature", "of": {"carriers": "electrons"}, "method": {"name": "Boltzmann equation at a constant relaxation time, on r²SCAN's bands with spin–orbit coupling and without rVV10", "program": "The DFT code and BoltzTraP2 26.3.1", "known_error": "In our only tests with gaps over 1 eV in r²SCAN, on three oxides and TiCoSb, whose gaps reach 2.2 eV, it fell short of all 14 measured coefficients, typically by a third."}, "notes": ["BoltzTraP2 interpolated the bands from 84 k-points that symmetry leaves distinct, and misses further points near the edges by about 1 meV.", "Each mass is that of one parabolic band with as many electrons and the same conductivity or Seebeck coefficient.", "The values without an axis are for grains of all orientations side by side.", "While one sign of carrier conducts, the coefficient depends on how the relaxation time changes with energy, and not on its length. The second set of values has scattering in proportion to the density of states, which in doped crystals missed measurements by more, nearly always falling short, and sometimes had the wrong sign.", "The highest power factor is sought among the dopings of 10¹⁷ to 10²¹ per cm³ that give the coefficient the carriers' own sign, and leave the Fermi level within 0.5 eV of the gap.", "Doping only moves the Fermi level in the static crystal's bands, which is crude at 10²¹ per cm³. Phonon drag and polarons are left out, and whether the crystal can be so doped or so heated isn't calculated.", "The remaining notes are on the crystal's structure and ground state.", "The gap in r²SCAN+rVV10 is typically 20 to 30% too narrow, by our tests."], "caution": "Some of these results are doubtful; see the notes after them.", "values": {"net_doping_per_cm3": [1e+18, 1e+19, 1e+20, 1e+21], "seebeck_coefficient_microvolt_per_K": {"300 K": [-280, -111, -29, null], "600 K": [-370, -184, -58, null], "900 K": [-426, -234, -86, null]}, "seebeck_coefficient_with_scattering_by_density_of_states_microvolt_per_K": {"300 K": [-232, -75, -12, null], "600 K": [-318, -136, -26, null], "900 K": [-369, -180, -42, null]}, "seebeck_coefficient_by_axis_microvolt_per_K": {"a": {"300 K": [-280, -111, -29, null], "600 K": [-370, -184, -58, null], "900 K": [-425, -234, -85, null]}, "c": {"300 K": [-281, -112, -30, null], "600 K": [-372, -186, -59, null], "900 K": [-428, -236, -87, null]}}, "conductivity_over_relaxation_time_1e18_per_ohm_m_s": {"300 K": [0.14, 1.4, 11, null], "600 K": [0.14, 1.3, 11, null], "900 K": [0.13, 1.3, 11, null]}, "conductivity_over_relaxation_time_by_axis_1e18_per_ohm_m_s": {"a": {"300 K": [0.15, 1.4, 11, null], "600 K": [0.14, 1.3, 11, null], "900 K": [0.13, 1.3, 11, null]}, "c": {"300 K": [0.14, 1.4, 11, null], "600 K": [0.13, 1.3, 11, null], "900 K": [0.13, 1.2, 11, null]}}, "fermi_level_above_the_conduction_band_bottom_eV": {"300 K": [-0.01, 0.08, 0.36, null], "600 K": [-0.09, 0.05, 0.35, null], "900 K": [-0.19, 0.01, 0.34, null]}, "conductivity_mass_in_electron_masses": {"300 K": [0.2, 0.2, 0.25, null], "600 K": [0.21, 0.21, 0.26, null], "900 K": [0.22, 0.23, 0.27, null]}, "seebeck_mass_in_electron_masses": {"300 K": [0.19, 0.19, 0.21, null], "600 K": [0.19, 0.19, 0.21, null], "900 K": [0.2, 0.2, 0.22, null]}, "highest_power_factor_over_relaxation_time_1e10_W_per_m_K2_s": {"300 K": 1.7, "600 K": 4.8, "900 K": 8.6}, "doping_at_that_power_factor_per_cm3": {"300 K": 7e+18, "600 K": 2e+19, "900 K": 4e+19}, "seebeck_coefficient_at_that_power_factor_microvolt_per_K": {"300 K": -132, "600 K": -134, "900 K": -135}, "gap_of_these_bands_eV": 1.89}, "structure": {"cell": {"a": 4.158, "c": 6.79}, "sites": [["Mg", "1a", 0, 0, 0], ["Cd", "1b", "1/3", "2/3", 0.4708], ["Se", "1a", 0, 0, 0.6208], ["S", "1b", "1/3", "2/3", 0.0972]], "relaxed_in": "r²SCAN+rVV10", "starting_structure": "a calculated one from the Open Quantum Materials Database"}, "ground_state": {"method": "r²SCAN+rVV10", "program": "dft", "energy_above_hull_meV_per_atom": 64, "magnetic_order": "none"}, "notes_on_the_results": {"notes": ["The bands have a gap of 1.89 eV, against a gap of 2.00 eV without spin–orbit coupling.", "Within 0.3 eV of their bottom, the conduction bands have minima at Γ (one valley).", "A null Seebeck coefficient at one doping is where the Fermi level would lie over 0.5 eV beyond the gap, which wasn't calculated."]}, "run_times": {"this_property": ["r²SCAN single point, 2 runs (4 atoms): 6 s (144 k-points) and 9 s (450 k-points) on 4 vCPUs (AMD EPYC).", "r²SCAN single point with band energies, 2 runs (4 atoms, 144 k-points): 6 s (bands at 82 k-points) and 6 s (bands at 4 k-points) on 4 vCPUs (AMD EPYC).", "r²SCAN+SOC single point with band energies, 3 runs (4 atoms, 144 k-points): from 12 s (bands at 18 k-points) to 19 s (bands at 56 k-points) on 4 vCPUs (AMD EPYC), summing to 44 s.", "BoltzTraP2, band interpolation and Boltzmann transport (4 atoms, 8 bands, 84 irreducible k-points): 9 s on 4 vCPUs (AMD EPYC).", "BoltzTraP2, band interpolation and search for valleys (4 atoms, 8 bands, 84 irreducible k-points): 4 s on 4 vCPUs (AMD EPYC).", "Together these used 5.6 vCPU-minutes."]}}